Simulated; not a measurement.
{"formula": "Ag2HgGeS4", "space_group": "I-42m", "property": "point defect", "of": {"defect": "Al on Ge's site"}, "method": {"name": "HSE06 supercell at one k-point, with the atoms held where r²SCAN left them after a search in PBEsol, and corrected for its size", "program": "VASP 6.6.1, with our DFT code for the band gap and the permittivities, and pydefect 0.10.1 for the correction"}, "notes": ["Charges from +3 to −1 were calculated, in a supercell of 48 atoms whose images lie 10.6 Å apart. There, at one mean-value k-point, away from Γ, VASP relaxed 14 defect structures with PBEsol, and then, with r²SCAN, the best at each charge that the defect held. A relaxation stops, often at its first step in the second functional, once it is predicted to gain under 4 meV more in the first or 8 meV in the second, and that gain is counted. One that runs out of steps may have up to 50 meV left. The size correction (after Kumagai and Oba) uses a static permittivity of 10.2 to 15.4 by axis, from our DFT code's perturbation theory with r²SCAN. That functional gives this crystal a direct gap of only 0.55 eV, so the permittivity is a rough one, from a coarse k-mesh that avoids the points of high symmetry.", "This Al has no valence electron left to give once the defect's charge is −1, so at +1 the further holes are on the host's atoms. Only the nearest neighbours are listed, so longer bonds may be left out.", "The remaining notes are on the crystal's structure and ground state.", "r²SCAN puts Cu's and Ag's filled d levels too high, so such a compound's gap is typically 0.6 to 1.1 eV too narrow, and can close."], "values": {"host_band_gap_eV": 1.23, "stable_charges": [1, -1], "further_charges_may_be_stable": true, "transition_levels": [{"charges": "+1/-1", "above_valence_band_eV": 0.12, "below_conduction_band_eV": 1.1}]}, "structure": {"cell": {"a": 5.627, "c": 11.701}, "sites": [["Ag", "4d", 0, 0.5, 0.25], ["Hg", "2a", 0, 0, 0], ["Ge", "2b", 0, 0, 0.5], ["S", "8i", 0.2232, 0.2232, 0.3837]], "relaxed_in": "r²SCAN", "starting_structure": "a calculated one from the Alexandria database"}, "ground_state": {"method": "r²SCAN", "program": "our DFT code", "energy_above_hull_meV_per_atom": 11, "magnetic_order": "none"}, "notes_on_the_results": {"notes": ["VASP then ran HSE06 on three of the defect's structures and on the perfect cell, with the atoms held. Those are the states that were stable in r²SCAN or might become so, and the hybrid hasn't tested any other charge. The valence-band top is the perfect cell's highest level, moved by r²SCAN's step from its k-point to the true top, and the gap of 1.2 eV is HSE06's by our DFT code. These values leave out spin–orbit coupling, which narrows the ground state's gap by 0.03 eV.", "As the Fermi level rises through the gap, the defect's charge goes from +1 to −1. (+1/−1) lies 0.12 eV above the valence-band top and 1.10 eV below the conduction-band bottom. It takes more than one electron at once, but there the charge 0 lies 0.08 eV higher by a hydrogen-like estimate, so near that a negative U isn't shown.", "Counting from the valence-band top, the study from r²SCAN's energies, in the same gap, has (+1/−1) at 0.05 eV.", "At a charge of −1, it has 4 S at 2.25 Å, where Ge had 4 S at 2.24 Å. At a charge of +1, it has 4 S at 2.19 to 2.28 Å, where Ge had 4 S at 2.24 Å, and lies 0.3 Å off the site, and 2 S atoms have moved 0.8 Å off their sites, and two S have formed a bond of 2.16 Å.", "The remaining notes are on the crystal's structure and ground state.", "The crystal lies 11 meV per atom above another structure of this formula, one from the Materials Project in space group Pc."], "on_the_method": {"known_error": "Only two deep acceptors' levels were checked, which were 0.06 and 0.13 eV deeper than measured."}}, "run_times": {"this_property": ["Our DFT code, HSE06 single point with band energies (8 atoms, 75 k-points, bands at 3 k-points): 53 s on 16 vCPUs (AMD EPYC).", "Our DFT code, r²SCAN single point with band energies (8 atoms, 5×5×5 k-mesh, bands at 4 k-points): 11 s on 4 vCPUs (AMD EPYC).", "Our DFT code, r²SCAN DFPT permittivity and Born charges with their ground state (8 atoms, 75 k-points): 4.5 min on 4 vCPUs (AMD EPYC).", "Our DFT code, r²SCAN DFPT Γ-point phonons with their ground state (8 atoms, 75 k-points): 8.2 min on 16 vCPUs (AMD EPYC).", "pydefect, finite-size charge corrections, 17 runs: 2 to 3 s each on 4 vCPUs (AMD EPYC), summing to 38 s.", "Its runs, timed or not, include those on the perfect crystal, and the semilocal search for the defect's structures."]}}